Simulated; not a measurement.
{"molecule": "SiEt(NMe2)2", "what": "The cross section and rate for the ionisation of bis(dimethylamido)(ethyl)silicon by electrons, with its polarisability, in the gas", "formula": "C6H17N2Si", "ligands": {"Et": "ethyl", "NMe2": "dimethylamido"}, "about": "Each species is calculated as one molecule in vacuum, in its lowest form found. Molecules are chosen to fill series, and some have never been made.", "series": ["The ions of Si(NMe2)2X, in the gas", "The ions of SiEtX2, in the gas", "The ions of SiEt₃₋ₙ(NMe2)ₙ, in the gas", "The ions of SiEt(NMe2)ₙ, in the gas"], "method": {"structure": "The lowest form found of the neutral, a doublet, from starts that the learned potential OrbMol-v2 proposed. It was relaxed in ωB97X-D3(BJ), in PySCF.", "cross_section": "The binary-encounter-Bethe (BEB) model of Kim and Rudd (Phys. Rev. A 50, 3954), a formula with no fitted constant, on the binding and kinetic energies of Hartree–Fock orbitals from PySCF 2.15.1. Those are in def2-TZVP. The level with the largest share (96%) of the orbital that ωB97X-D3(BJ)'s ion lacks is moved to ωB97M-V's vertical ionisation energy, as is any that lies above that, and the others keep Hartree–Fock's energies, which are often too deep. The rates depend strongly on those levels, so they're rougher than the peak. It's the total over all the ions that a collision gives, but leaves out excitation followed by autoionisation. Orbitals of like energies are listed together. Atoms beyond Ne have that basis uncontracted, and SBKJC core potentials, after Huo and Kim (Chem. Phys. Lett. 319, 576). Ionisation from those cores is left out.", "on_G₀W₀'s_levels": "The same sum, on ωB97X-D3(BJ)'s orbitals in that basis, with their binding energies from PySCF's G₀W₀ (density-fitted, by analytic continuation), and with no level moved. Each estimates a band of the photoelectron spectrum, without spin–orbit coupling, though beyond about 20 eV a real band often breaks up into satellites. Levels that DFT puts deeper than 40 eV only keep DFT's energies, and are marked so. A level's make-up is Löwdin's, in the free atoms' orbitals. Each spin has levels of its own, which only roughly stand for the ion's multiplets.", "dipole_and_polarisability": "ωB97M-V without its VV10 term, in PySCF, with all electrons in x2c-TZVPPall and diffuse functions. The polarisability is the electronic part alone, from the dipole in small static fields."}, "checks_against_measurements": ["On 13 measured peak cross sections of main-group molecules (etchants, CO2 and halides of Si, Ga, Ge and Sn), BEB on Hartree–Fock's levels is off by a mean of 1.54 Å² (20.6%), and it misses the limits that were set beforehand (20% in values, 50% in their differences, and 85% of those with the right sign). Its mean signed error is -9.8%, and its largest is 3.71 Å². Its differences between related molecules are 38% off, and 10 of the 11 that are clearly not zero have the right sign. On those 13, BEB on G₀W₀'s levels is off by 22.7%, and misses the limits too. On 7 more (alcohols, oxides of nitrogen and C2H2), which are too few to judge, the two are off by 12.5% and 20.6%, or 16.1% and 19.5% with a rough value for SiMe4.", "The rates, and the cross sections away from the peak, aren't checked.", "On 240 measured photoelectron bands up to 20 eV, of 50 small closed-shell molecules with no metal (matched in order), G₀W₀ is off by a mean of 0.24 eV (1.6%) and at most 1.0 eV, which passes the limit of 3% that was set beforehand. On 58 measured first bands of closed shells, many with heavy atoms, G₀W₀ is off by a mean of 0.15 eV (1.3%) and at most 0.5 eV, which passes the limit of 3% that was set beforehand. Radicals' aren't checked.", "On 16 measured polarisabilities (of hydrides, halides, three metallocenes and OsO4), ωB97M-V is off by a mean of 0.31 Å³ (3.6%), which passes the limit of 6% that was set beforehand, as do its trends. It had no case like this one, so this counts as unchecked."], "vertical_ionisation_energy_eV": {"ωB97M-V": 6.21, "PBE0-D3(BJ)": 6.28, "r²SCAN-D4": 6.21, "B2GP-PLYP-D3(BJ)": 6.2, "CCSD(T)": 6.24}, "Hartree–Fock_orbitals_[binding_eV,kinetic_eV,electrons]": [[7.6, 28.9, 1, "moved to the ionisation energy"], [9.2, 41.1, 1], [9.6, 39.8, 2], [10.6, 33.7, 1], [11.5, 30.9, 1], [12.0, 31.7, 1], [13.1, 32.6, 3], [13.3, 32.9, 1], [13.8, 32.7, 6], [14.5, 27.8, 5], [14.6, 27.6, 1], [15.5, 27.5, 2], [15.9, 26.4, 2], [16.0, 33.1, 2], [16.4, 31.7, 2], [16.9, 26.6, 4], [17.4, 27.4, 2], [18.6, 29.4, 2], [22.5, 34.3, 2], [22.6, 38.7, 2], [23.5, 33.6, 2], [25.7, 36.8, 4], [27.5, 33.7, 2], [32.2, 46.5, 3], [32.7, 45.3, 1], [305.7, 436.0, 12], [422.5, 601.8, 4]], "BEB_cross_section_Å²": {"8 eV": 0.398, "10 eV": 0.899, "12 eV": 1.72, "15 eV": 3.59, "20 eV": 8.65, "30 eV": 16.4, "50 eV": 22.9, "70 eV": 24.2, "100 eV": 23.5, "200 eV": 18.6, "500 eV": 10.8, "1000 eV": 6.54}, "its_peak": {"eV": 74, "Å²": 24.2}, "BEB_rate_coefficient_for_Maxwellian_electrons_m³_per_s": {"kT = 2 eV": {"value": 1.2e-15, "with_the_methods'_highest_and_lowest_ionisation_energies": [1.2e-15, 1.3e-15]}, "kT = 3 eV": {"value": 6.6e-15, "with_the_methods'_highest_and_lowest_ionisation_energies": [6.5e-15, 6.6e-15]}, "kT = 5 eV": {"value": 3.5e-14, "with_the_methods'_highest_and_lowest_ionisation_energies": [3.4e-14, 3.5e-14]}, "kT = 10 eV": {"value": 1.7e-13, "with_the_methods'_highest_and_lowest_ionisation_energies": [1.7e-13, 1.7e-13]}}, "on_G₀W₀'s_levels": {"G₀W₀_levels_[binding_eV,kinetic_eV,electrons,make-up]": [[6.7, 29.5, 1, "40% Si 3p, 24% N 2p"], [8.3, 42.3, 1, "71% N 2p"], [8.5, 42.4, 1, "71% N 2p"], [8.8, 37.9, 1, "61% N 2p"], [9.5, 34.6, 1, "48% N 2p, 22% Si 3p"], [10.8, 31.8, 1, "50% C 2p"], [11.1, 32.4, 1, "48% C 2p, 21% H 1s"], [12.2, 35.0, 2, "38% C 2p, 34% H 1s"], [12.4, 32.2, 2, "43% C 2p, 36% H 1s"], [13.0, 33.0, 6, "60% C 2p, 30% H 1s"], [13.7, 28.4, 4, "55% C 2p, 34% H 1s"], [13.8, 28.2, 2, "57% C 2p, 35% H 1s"], [14.5, 27.9, 2, "63% C 2p, 26% H 1s"], [14.9, 27.0, 2, "61% C 2p, 29% H 1s"], [14.9, 33.9, 2, "50% C 2p, 25% N 2p"], [15.2, 32.2, 2, "49% C 2p, 25% N 2p"], [15.5, 27.3, 4, "50% C 2p, 23% H 1s"], [16.1, 27.7, 2, "46% C 2p, 24% N 2p"], [17.0, 30.2, 2, "36% C 2p, 29% N 2p"], [20.1, 37.6, 4, "33% H 1s, 30% C 2s"], [20.8, 33.8, 2, "26% C 2s, 26% H 1s"], [22.8, 38.0, 4, "48% C 2s, 31% H 1s"], [23.9, 34.4, 2, "59% C 2s, 28% H 1s"], [27.4, 47.2, 3, "45% N 2s, 24% C 2s"], [27.8, 45.8, 1, "45% N 2s, 23% C 2s"], [279.7, 435.5, 12, "99% C 1s", "DFT's"], [391.6, 601.4, 4, "100% N 1s", "DFT's"]], "BEB_cross_section_Å²": {"8 eV": 0.243, "10 eV": 1.0, "12 eV": 2.05, "15 eV": 4.66, "20 eV": 10.7, "30 eV": 19.4, "50 eV": 26.2, "70 eV": 27.4, "100 eV": 26.4, "200 eV": 20.6, "500 eV": 11.9, "1000 eV": 7.17}, "its_peak": {"eV": 70, "Å²": 27.4}, "BEB_rate_coefficient_for_Maxwellian_electrons_m³_per_s": {"kT = 2 eV": 1.3e-15, "kT = 3 eV": 7.7e-15, "kT = 5 eV": 4.2e-14, "kT = 10 eV": 2e-13}, "agreement": "Its first level, at 6.68 eV, is 8% above ωB97M-V's vertical ionisation energy. Its peak is 13% above that on Hartree–Fock's levels, and its rate at kT = 3 eV is 17% above theirs."}, "in_ωB97M-V": {"dipole_moment_D": 0.91, "mean_polarisability_Å³": 19.1}, "atoms_in_ωB97X-D3(BJ)_Å": "Si 0.000 0.000 0.000; C -0.636 2.803 -0.078; C 0.510 1.816 0.191; H -1.492 2.602 0.585; H -0.325 3.848 0.088; H -1.003 2.725 -1.114; H 0.865 1.926 1.231; H 1.386 2.037 -0.442; C -1.191 -1.472 -2.028; N -0.508 -0.252 -1.637; C 0.024 0.480 -2.769; H -2.079 -1.246 -2.647; H -1.526 -2.023 -1.138; H -0.532 -2.138 -2.617; H 0.731 -0.134 -3.361; H -0.790 0.797 -3.448; H 0.556 1.382 -2.439; C -1.178 -0.955 2.336; N -1.348 -0.419 1.000; C -2.732 -0.162 0.650; H -1.568 -0.264 3.109; H -1.708 -1.921 2.455; H -0.111 -1.131 2.542; H -2.795 0.270 -0.359; H -3.203 0.548 1.357; H -3.335 -1.091 0.664", "run_times": ["ωB97X-D3(BJ) relaxations of a neutral species, with its vibrations, and its single points in four functionals and with spin–orbit coupling, and its ions at that structure, its Hartree–Fock orbitals and its dipole in small fields, in PySCF (26 atoms): 2,430 s on 8 vCPUs (AMD EPYC).", "ωB97X-D3(BJ) single points of a neutral and its cation, with the neutral's Hartree–Fock orbitals and G0W0 levels, in PySCF (26 atoms): 263 s on 8 vCPUs (AMD EPYC)."]}